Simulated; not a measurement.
{"property": "core-level binding energies and their shifts (XPS)", "surface": "Si(100)-(2×1), with one H on each dimer atom", "species": "What this step leaves on the surface.", "step": "Ligand's swap with surface hydrogen, on Si(100)-(2×1), with one H on each dimer atom: HfCp(NMe₂)₃ swaps NMe₂ for the hydrogen of Si–H", "equation": "Si–H* + HfCp(NMe₂)₃ → Si–NMe₂* + HfH(C₅H₅)(NMe₂)₂", "notation": "A star marks what is bound to the surface. Cp is cyclopentadienyl and NMe₂ is dimethylamido.", "molecules": ["HfCp(NMe₂)₃, (cyclopentadienyl)tris(dimethylamido)hafnium"], "structure_from": "r²SCAN+rVV10 in our DFT code relaxed it, after a search with a learned potential. In that functional the step's energy is +0.35 eV, where a negative one is downhill. That doesn't show that the step occurs, and the product may have lower forms.", "series": ["Core levels after a step on Si(100)-(2×1), with one H on each dimer atom: M(C₅H₅)(NMe₂)₃ swaps NMe₂ for the hydrogen of Si–H, changing the central atom M", "Core levels after a step on Si(100)-(2×1), with one H on each dimer atom: a precursor of Hf swaps NMe₂ for the hydrogen of Si–H, changing the rest of the precursor"], "slab": "The slab was cut from the bulk crystal, with 7 atomic layers and an H-capped back. The lowest 2 layers and their H are held. Here its cell has 56 Si, 29 H, 2 C and N in all, on 1.18 nm², which makes 0.85 of the added species per nm². This is the flat monohydride, whereas a wafer that was last cleaned in HF is rougher and richer in H.", "definition": "A binding energy is the energy that takes one electron out of that atom's core shell, with the other electrons relaxed and the nuclei held, as in the main line of an X-ray photoelectron spectrum (XPS). It counts from the clean face's vacuum level, with the substrate's own lines held where they are on the clean face, as spectra are aligned in practice. A measured spectrum counts from the sample's Fermi level, and so lies several eV lower, so it's the distances between the lines here, the substrate's included, that compare with one. A shift is this line less the other, so that a positive one is a higher binding energy. Its initial-state part is the change in the depth of the shell's Kohn–Sham level without a hole, and its final-state part is the rest, which is negative where the hole is better screened. Satellites, multiplets and vibrations are left out.", "method": "Plane-wave PAW DFT in VASP 6.6.1, in r²SCAN, HSE06 and PBEsol, all on that one structure, with a cutoff of 450 eV, real-space projectors, Gaussian smearing of 0.05 eV, a shifted 2×2 mesh, and the Coulomb kernel cut off across the vacuum. The PAW files are Si_GW, H, C and N_GW. Each energy is the difference of two self-consistent total energies, with and without the hole (ΔSCF). The hole is spherical and has no spin, and the rest of the core is frozen. The runs have no spin. The electron leaves the slab. Our own classical correction turns the thin slab, with a hole in every cell, into a thick solid with one hole. It treats the hole as a charge in a layered dielectric (after Komsa and Pasquarello, Phys. Rev. Lett. 110, 095505, 2013), whose permittivity is the slab's own answer to a field in r²SCAN. With a hole the bands' fillings are held, with few or no empty bands, so VASP's warnings of too few bands and of their order are expected. The energy is minimised until a step gains under 3 meV, or for at most 16 steps (twice, if those still gain over 30), in PBEsol from the ground state's orbitals, and then in each other functional from the last one's. That aims at the state which grows out of the ground state, though where the hole pulls an empty level down, electrons can drift into it. HSE06 took one point of that mesh, plus r²SCAN's change from there to the whole mesh. Charges are Bader's, from critic2, and count the hole's own. They're only a rough guide to a shift, since a hole makes its atom's basin swell, and the border between two atoms of one element moves easily. So a species' gain of Bader electrons overstates what the hole draws from the slab, most of all where its atom is bonded to the surface. A bond here is a distance within about 0.4 Å of the sum of two covalent radii.", "scale": "The calculation gives only differences, so each functional is made to match one measured line of each element, which no shift depends on: N 1s at 405.52 eV in NH3 gas (as given by Jana and Herbert, 2023); C 1s at 290.84 eV in CH4 gas (as given by Wang and Chong, 2025); Si 2p3/2 at 107.1 eV in SiH4 gas (our estimate from the 107.3 eV that Ozaki et al., 2016 give for Si 2p, which we take for the doublet's centre).", "known_errors": "Our lab check was on bare and ended faces of Si, Ge, diamond and SiC, small organic molecules on Si and Ge, and bare III–V faces. r²SCAN missed 31 measured shifts between two lines of one element in one sample by 0.12 eV on average, or 25% of their mean size (HSE06 by 0.12 eV and PBEsol by 0.14 eV), and by 0.6 at most, and had the right sign in 24 of the 25 of 0.2 eV or more. It missed 6 distances between lines of unlike elements by 0.17 eV on average, or 0.06% (HSE06 by 0.16 eV and PBEsol by 0.24 eV), and by 0.3 at most. In a change of those from one species or surface to another it missed by 0.23 eV, or 25% of the changes' mean size. That met our own marks. On the molecules by which we chose the PAW files, r²SCAN's shifts differed on average from those of all-electron PySCF, whose whole core relaxes, by 0.04 eV for N (1%; 8 molecules; 0.02 eV in the final-state part alone), 0.05 eV for C (1%; 10 molecules; 0.03 eV in the final-state part alone) and 0.18 eV for Si (7%; 6 molecules; 0.11 eV in the final-state part alone). In tests on a few insulators and semiconductors, a line moved by 0.03 eV on average and 0.16 at most with the holes twice as far apart, at the same coverage (21 holes, in PBEsol); by 0.03 eV on average and 0.10 at most with a thicker slab (9 holes, in PBEsol); by 0.01 eV on average and 0.08 at most with a finer k-mesh (15 holes, in PBEsol); by 0.03 eV on average and 0.13 at most with a cutoff of 600 eV and exact projectors (9 holes, in r²SCAN). No shift of a surface species from a free molecule was checked against measurements, and such a one also has the error of the face's vacuum level. The lines are for this coverage, and include the field of the species in the other cells. In three PBEsol tests outside metals, a quarter of the coverage moved a line by 0.14 to 0.37 eV, or 14 to 27% of the species' change to the vacuum level. A line also depends on its structure: bonds 0.02 Å shorter moved one molecule's Hf 4f by 0.22 eV.", "substrate": {"about": "Its own lines are of a hole on one atom near the clean slab's middle, which is only 4 Å under its outermost atoms, moved by their initial-state shifts to the mean of that element's atoms there.", "binding_energy_eV": {"Si 2p3/2": {"r²SCAN": 103.85, "HSE06": 103.91, "PBEsol": 103.99}}, "standard_deviation_of_those_atoms'_levels_in_r²SCAN_eV": {"Si": 0.17}, "electronic_permittivity_in_the_slab's_middle_in_r²SCAN": 11.3, "change_of_the_vacuum_level_from_the_clean_face's_in_r²SCAN_eV": -0.28}, "lines": [{"line": "N 1s", "atom": "N1", "which_is": "N in C2H6N, bonded to 2 C, and to Si of the surface", "atoms_like_it_with_itself": 1, "bond_lengths_ang": {"C": [1.45, 1.45], "surface Si": [1.73]}, "height_over_the_clean_face's_outermost_heavy_atom_ang": 1.7, "binding_energy_eV": {"r²SCAN": 402.85, "HSE06": 402.83, "PBEsol": 402.97}, "shifts": [{"from": "free HfCp(NMe2)3's N bonded to 2 C and Hf (the mean of 3 such atoms, at 402.88 eV in r²SCAN, which lie from 402.71 to 402.98)", "eV": {"r²SCAN": -0.03, "HSE06": -0.05, "PBEsol": -0.11}, "initial-state_part_in_r²SCAN_eV": 1.22, "final-state_part_in_r²SCAN_eV": -1.25}], "in_r²SCAN": {"bader_charge_without_and_with_the_hole_e": [-1.56, -1.35], "species'_gain_of_bader_electrons_with_the_hole": 0.25, "correction_for_the_hole's_images_already_included_eV": 2.7}}, {"line": "C 1s", "atom": "C2", "which_is": "C in C2H6N, bonded to 3 H and N", "atoms_like_it_with_itself": 2, "bond_lengths_ang": {"H": [1.09, 1.1, 1.1], "N": [1.45]}, "height_over_the_clean_face's_outermost_heavy_atom_ang": 2.0, "binding_energy_eV": {"r²SCAN": 290.14, "HSE06": 290.13, "PBEsol": 290.08}, "shifts": [{"from": "free HfCp(NMe2)3's C bonded to 3 H and N", "eV": {"r²SCAN": -0.61, "HSE06": -0.63, "PBEsol": -0.65}, "initial-state_part_in_r²SCAN_eV": 0.71, "final-state_part_in_r²SCAN_eV": -1.32}], "in_r²SCAN": {"bader_charge_without_and_with_the_hole_e": [0.39, -0.75], "species'_gain_of_bader_electrons_with_the_hole": 0.18, "correction_for_the_hole's_images_already_included_eV": 2.77}}, {"line": "Si 2p3/2", "atom": "Si3", "which_is": "surface Si bonded to 3 Si, and to N of the species", "atoms_like_it_with_itself": 1, "bond_lengths_ang": {"Si": [2.36, 2.39, 2.41], "species N": [1.73]}, "height_over_the_clean_face's_outermost_heavy_atom_ang": 0.0, "binding_energy_eV": {"r²SCAN": 104.39, "HSE06": 104.46, "PBEsol": 104.47}, "shifts": [{"from": "the substrate's own line", "eV": {"r²SCAN": 0.54, "HSE06": 0.55, "PBEsol": 0.48}, "initial-state_part_in_r²SCAN_eV": 0.24, "final-state_part_in_r²SCAN_eV": 0.3}], "in_r²SCAN": {"bader_charge_without_and_with_the_hole_e": [0.91, -0.27], "correction_for_the_hole's_images_already_included_eV": 2.4}}], "agreement_of_the_functionals": {"shifts_whose_sign_they_agree_on": 2, "shifts_whose_sign_they_disagree_on": 0, "other_shifts_within_0.1_eV_of_zero_in_one_or_more": 1, "their_mean_span": "0.06 eV, or 16% of the shifts' mean size"}, "clean_face's_top_atoms'_binding_energies_in_r²SCAN_eV": ["Si bonded to H and 3 Si, 0.0 Å deep: 104.12", "Si bonded to 4 Si, 1.2 Å deep: 103.87"], "structure": {"about": "In Å, with z along the outward normal. The atoms with lines are numbered, and the rest of the species and the slab's nearest atoms follow.", "cell_ang": [[10.872, 0.0, 0.0], [0.0, 10.872, 0.0], [0.0, 0.0, 23.0]], "atoms": ["N1 0.00 0.00 0.00", "C2 -0.61 1.28 0.30", "Si3 0.28 -0.48 -1.64", "C -0.30 -1.00 1.01", "H 0.16 -1.95 0.76", "H 0.09 -0.68 1.99", "H -1.38 -1.16 1.12", "H -0.28 1.64 1.28", "H -0.32 2.03 -0.45", "H -1.71 1.23 0.30", "H -3.18 2.92 -0.28", "Si 1.16 1.30 -2.91", "Si -1.55 -1.40 -2.88", "Si 1.95 -2.21 -1.70", "H 2.36 -2.60 -0.31", "H -2.89 -2.85 -0.29", "H 2.56 2.61 -0.29", "Si -3.53 3.26 -1.69", "Si 2.94 2.23 -1.68", "Si 2.44 0.02 -4.40", "H -0.41 5.59 -0.29", "Si -1.72 4.17 -2.90", "Si -0.28 -2.69 -4.38"]}, "run_times": ["the ground state of a slab in VASP, in PBEsol and then r²SCAN, with its answer to a field (88 atoms): 406 s on 16 vCPUs (AMD EPYC).", "the ground state of a slab in VASP, in PBEsol and then r²SCAN and then HSE06 (88 atoms): 500 s on 16 vCPUs (Intel Xeon).", "a core hole of a slab in VASP, in PBEsol and then r²SCAN, 3 runs (88 atoms): 241 to 294 s each on 16 vCPUs (AMD EPYC, Intel Xeon).", "a core hole of a slab in VASP, in PBEsol and then r²SCAN and then HSE06, 3 runs (88 atoms): 484 to 634 s each on 16 vCPUs (AMD EPYC)."]}